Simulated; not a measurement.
{"formula": "CsCu2Sc3Se6", "space_group": "C2/m", "property": "band gap", "method": {"name": "HSE06, without phonons or spin–orbit coupling, but for the values that name the coupling", "program": "dft", "known_error": "In our tests on 80 compounds of Cu or Ag, HSE06 missed the measured gap by 0.35 eV on average, and was usually too narrow."}, "notes": ["Coordinates of k are in the reciprocal axes of the conventional cell."], "values": {"band_gap_eV": 1.48, "gap_type": "indirect", "valence_top_at": "Γ", "conduction_bottom_at": "zone-boundary point k = (0.5, 0.5, 0)", "least_direct_gap_eV": 1.79, "least_direct_gap_at": "zone-boundary point k = (1, 0, 0)", "band_gap_with_spin_orbit_eV": 1.44}, "structure": {"cell": {"a": 16.641, "b": 3.901, "c": 9.803, "beta": 113.16}, "sites": [["Cs", "2a", 0, 0, 0], ["Cu", "4i", 0.2848, 0, 0.0858], ["Sc", "2c", 0, 0, 0.5], ["Sc", "4i", 0.2857, 0, 0.3649], ["Se", "4i", 0.1433, 0, 0.433], ["Se", "4i", 0.2929, 0, 0.8469], ["Se", "4i", 0.4279, 0, 0.2965]], "relaxed_in": "r²SCAN", "starting_structure": "a calculated one, made by putting other elements into a structure from the Materials Project or the Crystallography Open Database and relaxing it with the learned potential PET-OMat"}, "ground_state": {"method": "r²SCAN", "program": "dft", "energy_above_hull_meV_per_atom": 0, "band_gap_eV": 0.85, "magnetic_order": "none"}, "notes_on_the_results": {"notes": ["The gap with spin–orbit coupling is HSE06's, less the 0.04 eV that the coupling takes from the gap in r²SCAN on this structure."]}, "run_times": {"this_property": ["HSE06 single point with band energies (12 atoms, 60 k-points, bands at 4 k-points): 46 s on 16 vCPUs (AMD EPYC).", "r²SCAN+SOC single point with band energies (12 atoms, 60 k-points, with a search for the band edges over many further k-points): 31 s on 16 vCPUs (Intel Xeon).", "Together these used 21 vCPU-minutes.", "Of these, the runs added for a study of the band edges with spin–orbit coupling (methods run: r²SCAN+SOC) used 8.3 vCPU-minutes.", "A calculation may also rest on runs that weren't added for it."]}}